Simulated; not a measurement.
{"formula": "BaZnF4", "space_group": "Cmc2_1", "property": "point defect", "of": {"defect": "Y on Ba's site"}, "method": {"name": "HSE06 supercell at one k-point, with the atoms held where r²SCAN left them after a search in PBEsol, and corrected for its size", "program": "VASP 6.6.1, with our DFT code for the band gap and the permittivities, and pydefect 0.10.1 for the correction"}, "notes": ["Charges from +1 to −1 were calculated, in a supercell of 48 atoms whose images lie 9.5 Å apart. There, at one mean-value k-point, away from Γ, VASP relaxed twelve defect structures with PBEsol, and then, with r²SCAN, the best at each charge that the defect held. A relaxation stops, often at its first step in the second functional, once it is predicted to gain under 4 meV more in the first or 8 meV in the second, and that gain is counted. One that runs out of steps may have up to 50 meV left. The size correction (after Kumagai and Oba) uses a static permittivity of 9.7 to 16.3 by axis.", "This Y has its usual valence at a charge of +1, so at −1 the last electrons may be trapped on the host's atoms beside it. Only the nearest neighbours are listed, so longer bonds may be left out.", "The remaining notes are on the crystal's structure and ground state.", "The gap of a halide in r²SCAN is typically 25 to 35% too narrow, by our tests."], "caution": "Some of these results are doubtful; see the notes after them.", "values": {"host_band_gap_eV": 7.14, "stable_charges": [1, -1], "transition_levels": [{"charges": "+1/-1", "above_valence_band_eV": 5.62, "below_conduction_band_eV": 1.52}]}, "structure": {"cell": {"a": 4.212, "b": 14.497, "c": 5.823}, "sites": [["Ba", "4a", 0, 0.1463, 0], ["Zn", "4a", 0, 0.4122, 0.0375], ["F", "4a", 0, 0.0777, 0.5483], ["F", "4a", 0, 0.3012, 0.2394], ["F", "4a", 0, 0.3312, 0.767], ["F", "4a", 0, 0.4718, 0.3615]], "relaxed_in": "r²SCAN", "starting_structure": "a measured one from the Crystallography Open Database"}, "ground_state": {"method": "r²SCAN", "program": "our DFT code", "energy_above_hull_meV_per_atom": 2, "magnetic_order": "none"}, "notes_on_the_results": {"notes": ["VASP then ran HSE06 on four of the defect's structures and on the perfect cell, with the atoms held. Those are the states that were stable in r²SCAN or might become so, and the hybrid hasn't tested any other charge. The valence-band top is the perfect cell's highest level, moved by r²SCAN's step from its k-point to the true top, and the gap of 7.1 eV is HSE06's by our DFT code.", "As the Fermi level rises through the gap, the defect's charge goes from +1 to −1. (+1/−1) lies 5.62 eV above the valence-band top and 1.52 eV below the conduction-band bottom. It takes more than one electron at once (negative U), and there the charge 0 lies 0.99 eV higher.", "Counting from the valence-band top, the study from r²SCAN's energies, in the same gap, has (+1/−1) at 5.59 eV.", "At a charge of +1, it has 7 F at 2.24 to 2.36 Å, where Ba had 9 F at 2.64 to 3.00 Å (of which 2 F are now 3.60 Å away), and lies 0.7 Å off the site, and 3 F atoms have moved 0.6 to 0.7 Å towards the defect's site. At a charge of −1, it has 8 F at 2.08 to 2.46 Å, where Ba had 9 F at 2.64 to 3.00 Å (of which 1 F is now 3.46 Å away), and lies 0.4 Å off the site, and one F atom has moved 2.4 Å off its site.", "At a charge of −1 at least one starting structure didn't settle, or rearranged the whole cell, and is left out.", "HSE06 often makes so wide a gap too narrow, by a few tenths of an eV or, in the widest, by over 2 eV, so levels may lie further from one edge or both than is given, and one just inside the true gap may be missed."], "on_the_method": {"known_error": "Twenty donors' levels were 0.13 eV from measured ones on average, but the eight deeper than 0.1 eV were 0.3 off and the worst 1.2."}}, "run_times": {"this_property": ["Our DFT code, r²SCAN single point (12 atoms, 48 k-points): 11 s on 4 vCPUs (AMD EPYC).", "Our DFT code, HSE06 single point with band energies (12 atoms, 36 k-points, bands at 3 k-points): 51 s on 16 vCPUs (AMD EPYC).", "Our DFT code, r²SCAN single point with band energies (12 atoms, 135 k-points, bands at 4 k-points): 13 s on 4 vCPUs (AMD EPYC).", "Our DFT code, r²SCAN DFPT Γ-point phonons, permittivity and Born charges with their ground state (12 atoms, 48 k-points, further k-points of its own for the field's response): 24 s on 16 vCPUs (AMD EPYC).", "pydefect, finite-size charge corrections, 18 runs: 2 to 3 s each on 4 vCPUs (AMD EPYC), summing to 38 s.", "Its runs, timed or not, include those on the perfect crystal, and the semilocal search for the defect's structures."]}}